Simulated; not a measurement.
{"formula": "ZnS", "space_group": "P3m1", "property": "point defect", "of": {"defect": "Li on Zn's site", "site": ["Zn", "1b", "1/3", "2/3", 0.1251]}, "method": {"name": "r²SCAN supercell at one k-point, searched from several starting structures in PBEsol, corrected for its size, and set against HSE06's band edges", "program": "VASP 6.6.1, with our DFT code for the band edges and the permittivity, and pydefect 0.10.1 for the correction", "known_error": "Twenty-four acceptors' levels were 0.26 eV from measured ones on average, and mostly too deep, and localised holes were up to 0.8 eV too deep; formation energies were 0.5 eV off for Schottky and Frenkel pairs, nearly all in halides, and a like calculation of neutral oxygen vacancies was 0.8 eV off."}, "notes": ["The remaining notes are on the crystal's structure and ground state.", "The gap in r²SCAN is typically 20 to 30% too narrow, by our tests."], "caution": "Some of these results are doubtful; see the notes after them.", "values": {"host_band_gap_eV": 3.38, "stable_charges": [0, -1], "further_charges_may_be_stable": true, "transition_levels": [{"charges": "0/-1", "above_valence_band_eV": 0.42, "below_conduction_band_eV": 2.96}], "formation_energy_with_fermi_level_at_valence_band_top_eV": {"+1": 1.44, "0": 1.1, "-1": 1.53}, "formation_energy_with_fermi_level_in_mid_gap_eV": -0.17, "growth_for_these_energies": {"favours_the_defect": "most", "chemical_potentials_from_elements_at_0_K_eV": {"Li": -2.27, "Zn": -1.96}, "in_equilibrium_with": ["elemental S", "solid Li₂S from the Materials Project"]}, "unpaired_electrons": {"0": 1, "-1": 0}}, "measured": ["Measured on ZnS (phase not stated): defect level above the valence band 150 meV (for Li, acceptor).", "Measured on ZnS (phase not stated): defect level above the valence band 150 meV, or 0.15 eV (for Li, acceptor)."], "structure": {"cell": {"a": 3.81, "c": 24.91}, "sites": [["Zn", "1a", 0, 0, 0], ["Zn", "1a", 0, 0, 0.2504], ["Zn", "1a", 0, 0, 0.6253], ["Zn", "1b", "1/3", "2/3", 0.1251], ["Zn", "1b", "1/3", "2/3", 0.3755], ["Zn", "1b", "1/3", "2/3", 0.7502], ["Zn", "1c", "2/3", "1/3", 0.5004], ["Zn", "1c", "2/3", "1/3", 0.8751], ["S", "1a", 0, 0, 0.0937], ["S", "1a", 0, 0, 0.3442], ["S", "1a", 0, 0, 0.719], ["S", "1b", "1/3", "2/3", 0.2189], ["S", "1b", "1/3", "2/3", 0.4691], ["S", "1b", "1/3", "2/3", 0.8439], ["S", "1c", "2/3", "1/3", 0.594], ["S", "1c", "2/3", "1/3", 0.9688]], "relaxed_in": "r²SCAN", "starting_structure": "a calculated one from the Materials Project"}, "ground_state": {"method": "r²SCAN", "program": "our DFT code", "energy_above_hull_meV_per_atom": 0, "magnetic_order": "none"}, "notes_on_the_results": {"notes": ["Charges from +1 to −1 were calculated, in a supercell of 112 atoms whose images lie 10.1 Å apart. There, at one mean-value k-point, away from Γ, VASP relaxed eleven defect structures with PBEsol, and then, with r²SCAN, the best at each charge that the defect held. A relaxation stops, often at its first step in the second functional, once it is predicted to gain under 4 meV more in the first or 8 meV in the second, and that gain is counted. One that runs out of steps may have up to 50 meV left. The size correction (after Kumagai and Oba) uses a static permittivity of 8.5 to 8.6 by axis. Of three sites it is on the one that is lowest at a charge of −1, by 0.01 and 0.02 eV in PBEsol. Its other charges were started only there, and on another site its levels may differ. Of the eight sites that Zn has, only three were calculated.", "Aligned by the mean electrostatic potential, HSE06's valence-band top lies 0.46 eV below r²SCAN's, and its conduction-band bottom 0.20 eV above r²SCAN's, whose gap is 2.72 eV with the supercell's settings. Unless it is said below, a deep level stays put while those edges move, so its depth changes by that edge's shift.", "At the level (0/−1) the hole is localised on a single S (one with 1 Li and 3 Zn neighbours), though it is at the point of spreading. Its energy is taken from the orbital that it empties, in the distorted cell with that orbital filled, since r²SCAN would spread it out, and moves with the valence-band top from r²SCAN to HSE06. In our tests holes that spread this far over their neighbours came out 0.2 to 0.3 eV too deep in a cell of the usual size. It isn't known whether the defect can turn positive, since no starting structure put a second hole into the first one's distortion.", "At a charge of −1, it has 4 S at 2.37 Å, where Zn had 4 S at 2.34 Å. At a charge of 0 the defect has the localised hole. 26% of its orbital is on one S, with 32% in all on four more S nearby. The first S's 3 bonds to Zn, of 2.29 Å, lengthen by between 0.01 and 0.04 Å, and its bond to Li, of 2.37 Å, lengthens by 0.25 Å.", "At a charge of +1 it or the atoms near it can rearrange, but the best such structure that was found misses being stable by 0.34 eV where it comes nearest: it has 4 S at 2.24 to 2.36 Å, where Zn had 4 S at 2.34 Å, and lies 0.5 Å off the site, and 2 S atoms have moved 0.9 Å off their sites, and two S have formed a bond of 2.13 Å.", "The following capture's numbers are only for information, and aren't settled, since the carrier is loosely trapped, and in GaN such a one's emission came out 0.8 eV too low. At a charge of 0 the defect can capture an electron from the conduction-band bottom, which frees 2.96 eV. The atoms then move, by 2.4 amu^½ Å in mass-weighted distance, and give 0.33 eV to phonons, so the emission peaks at 2.63 eV. Of that relaxation, 0.05 eV is the correction for the cell's size, mostly for the ions' polarisation beyond it. The motion and its forces are only those within the cell. By the forces that set off that motion, the phonons' mean energy is 35 meV, and so the Huang–Rhys factor is 9.5. That makes the band 0.26 eV wide at half its height in the cold, and 0.33 eV at 300 K. The two states' parabolas cross 5.2 eV up, which is the classical barrier to capture without light. Any error in HSE06's gap passes into these energies.", "With the Fermi level less than 1.86 eV below the conduction-band bottom its energy is below zero, so it would form until it had pushed the Fermi level back.", "Only the nearest neighbours are listed, so longer bonds may be left out. HSE06 often makes so wide a gap too narrow, by a few tenths of an eV or, in the widest, by over 2 eV, so levels may lie further from one edge or both than is given, and one just inside the true gap may be missed. The edges' error also passes into the formation energies of charged states, and of those with a shallow or localised carrier.", "Another form of this crystal is 1 meV per atom lower, so this one may be unstable to a distortion that this supercell can't hold."]}, "run_times": {"this_property": ["Our DFT code, r²SCAN single point (16 atoms, 36 k-points): 10 s on 4 vCPUs (AMD EPYC).", "Our DFT code, HSE06 single point (16 atoms, 36 k-points): 42 s on 16 vCPUs (AMD EPYC).", "Our DFT code, r²SCAN single point with band energies (16 atoms, 144 k-points, bands at 4 k-points): 22 s on 4 vCPUs (AMD EPYC).", "Our DFT code, r²SCAN DFPT Γ-point phonons, permittivity and Born charges with their ground state (16 atoms, 98 k-points, further k-points of its own for the field's response): 89 s on 16 vCPUs (AMD EPYC).", "pydefect, finite-size charge corrections, 17 runs: 2 to 8 s each on 4 vCPUs, summing to 54 s.", "Its runs, timed or not, include those on the perfect crystal, and any on an element, but not those behind its hull of competing phases."]}}